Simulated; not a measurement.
{"formula": "Rb4Mg3H10", "space_group": "Cmce", "property": "orbital make-up of the electronic states", "method": {"name": "r²SCAN, with Löwdin's projections of the states", "program": "our DFT code", "known_error": "In our tests on 61 crystals, our DFT code and VASP agreed within 0.05 eV on a centre and 1 point on a share nine times in ten, but another choice of orbitals often changes a share by 10 to 60% of itself, and typically moves a centre by 0.1 eV, or by 0.3 for an early metal's d and 0.7 for a metal's p."}, "notes": ["Our DFT code projects the states on free atoms' orbitals, made orthogonal by Löwdin's method, and our own script averages over energy, so counts and shares are approximate.", "A shell's centre is the mean energy of the middle 80% of its filled states, over all its element's atoms, and its marks are the means around their 10% and 90% points. Its count includes its share of the bonds, so a formally empty shell has one too.", "Energies are from the valence-band top, and states are counted down to −12 eV, or −17 for Rb 4p. A shell may have gaps between its marks, so its centre is a mean and needn't be a level. Weight in a distant band can pull a mark far out, and the centre too.", "The shares of the highest filled and the lowest empty state are means over any states that are degenerate with them. Those within 0.3 eV can differ, since a flatter band nearby can outweigh that state.", "These states are calculated without spin–orbit coupling, which would split Rb 4p.", "The remaining notes are on the crystal's structure and ground state.", "The gap in r²SCAN is typically 20 to 30% too narrow, by our tests."], "caution": "Some of these results are doubtful; see the notes after them.", "values": {"filled_shells": {"Rb 4p": {"electrons_per_atom": 6.0, "centre_eV": -10.25, "lower_mark_eV": -10.4, "upper_mark_eV": -10.1}, "H 1s": {"electrons_per_atom": 1.7, "centre_eV": -1.4, "lower_mark_eV": -3.6, "upper_mark_eV": -0.3}}, "shares_within_0.3_eV_of_the_valence_band_top_percent": {"H 1s": 95, "the rest": 5}, "shares_within_0.3_eV_of_the_conduction_band_bottom_percent": {"H 1s": 3, "the rest": 97}, "shares_of_the_highest_filled_state_percent": {"H 1s": 97, "the rest": 3}, "shares_of_the_lowest_empty_state_percent": {"H 1s": 1, "the rest": 99}}, "structure": {"cell": {"a": 6.004, "b": 14.091, "c": 13.393}, "sites": [["Rb", "8f", 0, 0.04, 0.3611], ["Rb", "8f", 0, 0.243, 0.1042], ["Mg", "4a", 0, 0, 0], ["Mg", "8f", 0, 0.1239, 0.844], ["H", "8e", 0.25, 0.3856, 0.25], ["H", "8f", 0, 0.0252, 0.1447], ["H", "8f", 0, 0.2426, 0.3554], ["H", "16g", 0.2135, 0.0988, 0.9616]], "relaxed_in": "r²SCAN", "starting_structure": "a calculated one from the Materials Project"}, "ground_state": {"method": "r²SCAN", "program": "our DFT code", "energy_above_hull_meV_per_atom": 0, "magnetic_order": "none"}, "notes_on_the_results": {"notes": ["The highest energy at which Rb 4p holds most of the states is −9.98 eV, and the next band begins 5.05 eV above that.", "The rest of the states lies in shells that aren't named, such as most elements' outer s, or in no orbital, as between the atoms. At the conduction-band bottom it is so large that the named shells are a poor description. Most metals' empty p shells aren't projected on, so their neighbours' counts and shares take in part of that weight."]}, "run_times": {"this_property": ["Our DFT code, r²SCAN single point with density of states (34 atoms, 75 k-points, 500-point k-mesh for the density of states): 43 s on 16 vCPUs (AMD EPYC)."]}}